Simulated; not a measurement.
{"material": "amorphous Zr₉₀Ti₁₀ oxide", "nominal_atomic_percent": {"O": 66.67, "Ti": 3.33, "Zr": 30.0}, "how_its_cells_were_made": "The learned potential PET-MAD-S 1.6 cooled 6 melts of about 100 atoms (starting temperature 3500 to 4200 K) at 80 to 280 K/ps, with its pressure corrected to DFT's, to 45% of their starting temperature, and then to 300 K in a few ps. VASP, in r²SCAN+rVV10 without spin, then relaxed each glass's atoms and volume at 0 K. Springs kept the hot anions from pairing. So fast a quench leaves more disorder than a real glass has, and the composition may really crystallise or unmix.", "cell": "Number 5 of 6. One cell's values scatter about the glass's.", "atoms_in_the_cell": {"O": 68, "Ti": 4, "Zr": 30}, "structure": {"method": "A learned potential's quench, last relaxed in r²SCAN+rVV10 by our DFT code.", "cubic_cell_side_angstrom": 10.662, "positions_angstrom": {"O": [[8.41, 3.15, 6.16], [10.12, 6.32, 6.01], [7.87, 0.76, 9.7], [2.74, 0.18, 0.86], [7.16, 2.54, 4.07], [4.75, 1.25, 5.69], [7.52, 5.25, 1.46], [10.2, 0.76, 9.15], [7.33, 6.62, 3.69], [1.63, 6.97, 7.75], [5.0, 5.87, 3.25], [7.37, 9.1, 1.97], [2.92, 5.18, 9.61], [0.37, 8.11, 3.8], [5.88, 4.32, 5.49], [8.8, 4.59, 3.91], [7.52, 7.47, 0.03], [10.03, 4.15, 0.64], [3.79, 9.43, 7.71], [7.7, 0.46, 5.59], [5.9, 9.78, 9.1], [5.52, 3.28, 7.77], [5.33, 8.43, 3.09], [2.75, 5.69, 4.44], [10.04, 1.16, 6.48], [0.52, 6.4, 0.24], [5.2, 6.05, 0.59], [3.48, 4.83, 7.11], [7.56, 8.92, 6.91], [1.79, 0.08, 8.74], [5.43, 3.47, 2.41], [4.59, 8.67, 0.53], [0.44, 1.49, 0.9], [8.8, 9.03, 9.06], [0.27, 5.51, 2.95], [9.48, 6.13, 8.84], [9.53, 3.14, 8.8], [8.26, 0.39, 3.21], [6.93, 4.95, 9.26], [8.75, 2.51, 2.08], [1.93, 10.51, 5.84], [2.49, 2.23, 6.96], [0.28, 0.08, 3.57], [5.66, 0.55, 0.66], [5.13, 6.85, 6.13], [9.44, 7.33, 1.96], [2.19, 3.38, 1.69], [1.6, 3.01, 9.43], [0.55, 4.07, 6.91], [7.69, 5.99, 6.91], [2.41, 8.08, 5.54], [2.88, 0.23, 3.56], [0.65, 9.02, 1.34], [8.66, 8.65, 4.31], [2.7, 5.9, 1.49], [5.62, 0.37, 3.21], [6.94, 1.25, 7.68], [2.37, 8.58, 9.79], [4.11, 1.36, 9.0], [4.81, 3.45, 10.21], [5.02, 6.98, 8.62], [9.28, 10.41, 0.72], [10.41, 9.12, 7.09], [7.19, 2.77, 0.25], [2.87, 2.73, 4.05], [0.16, 2.69, 3.67], [5.22, 9.2, 5.39], [2.8, 8.45, 2.99]], "Ti": [[3.06, 1.38, 5.4], [9.91, 3.91, 2.63], [1.67, 9.45, 4.29], [6.2, 4.51, 0.14]], "Zr": [[9.09, 6.15, 0.19], [9.26, 4.53, 7.34], [1.79, 8.96, 7.45], [4.25, 9.97, 2.12], [1.78, 5.65, 6.34], [6.04, 1.76, 9.43], [6.46, 7.17, 1.84], [3.84, 10.17, 9.65], [4.16, 7.42, 4.49], [3.47, 3.38, 8.55], [9.26, 2.07, 10.61], [6.69, 4.63, 3.72], [8.63, 0.03, 7.67], [1.46, 4.56, 0.19], [1.61, 1.58, 2.58], [7.46, 9.56, 10.56], [9.55, 9.45, 2.53], [6.88, 9.67, 4.24], [9.13, 1.64, 4.64], [5.79, 5.35, 7.37], [9.09, 7.63, 7.49], [9.38, 6.68, 4.08], [3.71, 6.96, 10.15], [1.17, 7.2, 2.07], [3.48, 4.45, 2.97], [0.65, 1.99, 7.89], [5.54, 8.6, 7.3], [6.72, 1.76, 2.18], [6.41, 2.32, 6.07], [0.79, 10.37, 10.54]]}}, "density": {"method": "The volume that VASP's r²SCAN+rVV10 gave after the learned potential's quench.", "known_error": "It was 4% from the measured density (root mean square) in 45 oxide glasses and dense films.", "g_per_cm3": 5.5}, "thermal_conductivity": {"method": "Calculated by the harmonic theory of Allen and Feldman, in r²SCAN+rVV10 without spin, by our plane-wave PAW DFT code. That relaxed the cell's atoms again at its volume, to 0.003 eV/Å, and found its force constants by perturbation theory, at 500 eV and Γ. They were interpolated to 4×4×4 wavevectors, with the long-ranged forces of the Born charges. A mode's diffusivity sums its couplings to the others by the heat flux, and we gave that sum's delta function a Gaussian's standard deviation of 1.1 meV, which is four spacings of the lower half of the modes. The modes have Bose–Einstein statistics, and the structure is frozen at every temperature. Anharmonicity, the long free paths of sound waves, any electrons' heat and a film's interfaces are left out.", "known_error": "It usually reads low, and it failed its check on films. For about 55 bulk oxide glasses at room temperature, it gave a median 0.8 of the measured value, and 0.65 to 1.1 for eight in ten. About a quarter of those were measured as diffusivities, which we multiplied by our own heat capacities. For 19 oxide and nitride films the median was 0.8 too, but that range was 0.5 to 1.6, and it predicted the changes between one laboratory's films no better than assuming none. In–Zn and In–Ga–Zn oxides read 0.45 to 0.75, and no oxide of Hf or Zr could be checked. Other temperatures are nearly unchecked, and the cold values can be much lower still, as Si₃N₄'s was at 100 K.", "at_300_k_w_per_m_k": 1.1, "along_x_y_and_z_at_300_k_w_per_m_k": [1.05, 1.21, 1.04], "by_temperature_w_per_m_k": {"100 K": 0.497, "150 K": 0.73, "200 K": 0.9, "250 K": 1.02, "300 K": 1.1, "400 K": 1.2, "500 K": 1.26, "600 K": 1.29}}, "dielectric_response": {"method": "Perturbation theory in r²SCAN+rVV10 by our DFT code, on a shifted 2×2×2 mesh, with the ions' part from the harmonic modes at Γ. One soft mode can dominate that part in a cell.", "known_error": "These weren't themselves checked against measurements. In 356 oxide cells both constants were a median 2% above those of a method in VASP, whose static constant erred by about 25% against measured oxides. That one was 1.6 to 1.8 times too high for five of nine films with much La or Zr, and only 0.4 to 0.6 of the four highest measured constants, those of Nb₂O₅, SrTa₂O₆, LaLuO₃ and a bismuth borate.", "electronic_dielectric_constant": 5.0, "static_dielectric_constant": 24.0, "mean_born_charges_e": {"O": -2.59, "Ti": 4.77, "Zr": 5.24}}, "notes_on_the_results": {"remarks": ["2 of the 6 melts showed Bragg peaks at first, and ended amorphous only when cooled again, faster."]}, "run_times": ["r²SCAN+rVV10 relaxation, perturbation theory with a field and Allen–Feldman sums in our DFT code (102 atoms): 545 s on 16 vCPUs (AMD EPYC)."]}